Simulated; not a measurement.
{"formula": "HfNiAl4", "space_group": "Cmcm", "property": "electric field gradients and quadrupole couplings", "method": {"name": "r²SCAN", "program": "our DFT code", "known_error": "In our tests on 74 crystals, 83 quadrupole couplings of various elements lay typically 10% from the measured ones, and within 25% four times in five, though small ones can be far off."}, "notes": ["The gradients are for atoms at rest. Vzz is the tensor's principal value of largest size. A coupling is the size of eQVzz/h, for the isotope's tabulated quadrupole moment Q (Stone, IAEA, INDC(NDS)-0833, 2021). A site's number counts its element's sites in the structure's order.", "Spin–orbit coupling is left out, which can move the gradients at and beside Hf. In our tests it moved some heavy elements' by next to nothing, and Bi's in Bi₂Se₃ by over half.", "The gradient at Ni is less sure than the known error says. In our repeats of gradients over 0.3 × 10²¹ V/m² that passed our other checks, our DFT code's and VASP's sizes differed by over a quarter at 17 of 48 sites of Ni and 12 of 44 of Ir, against 4% of all others."], "caution": "Some of these results are doubtful; see the notes after them.", "structure": {"cell": {"a": 3.924, "b": 14.728, "c": 6.485}, "sites": [["Hf", "4c", 0, 0.381, 0.25], ["Ni", "4c", 0, 0.7287, 0.25], ["Al", "4a", 0, 0, 0], ["Al", "4c", 0, 0.5727, 0.25], ["Al", "8f", 0, 0.1856, 0.0509]], "relaxed_in": "r²SCAN", "starting_structure": "a calculated one from the Alexandria database"}, "values": {"sites": {"Hf": {"Vzz_1e21_V_per_m2": 14.8, "asymmetry": 0.73, "isotope": "177Hf", "quadrupole_coupling_size_MHz": 1209, "highest_NQR_line_MHz": 244}, "Ni": {"Vzz_1e21_V_per_m2": -2.54, "asymmetry": 0.88, "isotope": "61Ni", "quadrupole_coupling_size_MHz": 9.94, "highest_NQR_line_MHz": 5.58}, "Al1": {"Vzz_1e21_V_per_m2": 1.84, "asymmetry": 0.8, "Vzz_axis": "at 65° to its shortest bond (to Al)", "isotope": "27Al", "quadrupole_coupling_size_MHz": 6.51, "highest_NQR_line_MHz": 1.78}, "Al2": {"Vzz_1e21_V_per_m2": -3.95, "asymmetry": 0.12, "Vzz_axis": "along b (towards a neighbouring Ni)", "isotope": "27Al", "quadrupole_coupling_size_MHz": 14.0, "highest_NQR_line_MHz": 4.19}, "Al3": {"Vzz_1e21_V_per_m2": 1.95, "asymmetry": 0.65, "Vzz_axis": "along b", "isotope": "27Al", "quadrupole_coupling_size_MHz": 6.93, "highest_NQR_line_MHz": 1.94}}}, "ground_state": {"method": "r²SCAN", "program": "our DFT code", "energy_above_hull_meV_per_atom": 93, "magnetic_order": "none"}, "notes_on_the_results": {"notes": ["By Löwdin's projections, Al1's p orbital along the axis of Vzz holds 0.66 electrons, and the two across it 0.78 each on average; Al2's p orbital along the axis of Vzz holds 0.89 electrons, and the two across it 0.68 each on average; Al3's p orbital along the axis of Vzz holds 0.72 electrons, and the two across it 0.83 each on average. These counts move charge from anions to cations, so they compare only between sites with like neighbours, and to about 0.03 electron. In our tests such counts followed large changes of a gradient, but not always those of about 10%.", "At Hf and Ni, a coarser mesh of k-points may change the gradient by up to a quarter, or by 0.04 × 10²¹ V/m² where it is small.", "Where the asymmetry is near 1, Vzz's sign and axis say little."]}, "run_times": {"this_property": ["Our DFT code, r²SCAN single point with electric field gradients (12 atoms, 1,080 k-points): 12 s on 16 vCPUs (AMD EPYC).", "Our DFT code, r²SCAN single point with electric field gradients (12 atoms, 480 k-points): 13 s on 4 vCPUs (AMD EPYC).", "Our DFT code, r²SCAN single point (12 atoms, 480 k-points): 42 s on 4 vCPUs (Intel Xeon).", "Together these used 6.9 vCPU-minutes."]}}